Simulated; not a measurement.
{"formula": "Nb2O5", "space_group": "C2/m", "property": "band gap", "method": {"name": "HSE06, without phonons or spin–orbit coupling, but for the values that name the coupling", "program": "dft", "known_error": "In our tests on 25 oxides of early transition metals to which it gave 2 to 4 eV, HSE06 missed the measured gap, mostly an edge of absorption, by 0.4 eV on average, and was usually too wide."}, "notes": ["Coordinates of k are in the reciprocal axes of the conventional cell."], "caution": "The crystal's structure or ground state is in some doubt; see the notes after the results.", "values": {"band_gap_eV": 3.73, "gap_type": "indirect", "valence_top_at": "zone-boundary point k = (0.5, 0.5, −0.5)", "conduction_bottom_at": "zone-boundary point k = (1, 0, 0)", "least_direct_gap_eV": 4.44, "least_direct_gap_at": "zone-boundary point k = (0.5, 0.5, −0.5)", "band_gap_with_spin_orbit_eV": 3.73}, "measured": ["Measured on Nb2O5 (U3O8 type): band gap 3.3 eV.", "Measured on Nb2O5 (orthorhombic T-phase, Pbam): band gap 3.42 eV (powder, UV-vis spectroscopy).", "Measured on Nb2O5 (phase not stated): band gap 3.4 eV (n-type).", "Measured on Nb2O5 (phase not stated): band gap 3.49 eV (approximate).", "Measured on Nb2O5 (orthorhombic, Pbam): band gap 3.5 eV."], "structure": {"cell": {"a": 12.895, "b": 3.824, "c": 3.983, "beta": 90.7}, "sites": [["Nb", "4i", 0.1464, 0, 0.0665], ["O", "2a", 0, 0, 0], ["O", "4i", 0.1488, 0, 0.5121], ["O", "4i", 0.3152, 0, 0.996]], "relaxed_in": "r²SCAN", "starting_structure": "a calculated one from the Materials Project"}, "ground_state": {"method": "r²SCAN", "program": "dft", "energy_above_hull_meV_per_atom": 8, "band_gap_eV": 2.73, "magnetic_order": "none"}, "notes_on_the_results": {"notes": ["Spin–orbit coupling doesn't change the gap in r²SCAN on this structure, and so is taken not to change HSE06's.", "The remaining notes are on the crystal's structure and ground state.", "The crystal lies 8 meV per atom above another structure of this formula, a measured one (COD 1528678) in space group C2/c."]}, "run_times": {"this_property": ["HSE06 single point with band energies (7 atoms, 100 k-points, bands at 2 k-points): 15 s on 16 vCPUs (AMD EPYC).", "r²SCAN+SOC single point with band energies (7 atoms, 100 k-points, with a search for the band edges): 44 s on 16 vCPUs (AMD EPYC).", "Together these used 16 vCPU-minutes.", "Of these, the runs added for a study of the band edges with spin–orbit coupling used 12 vCPU-minutes."]}}